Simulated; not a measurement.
{"formula": "Nb2Pd3", "space_group": "I4/mmm", "property": "plasma frequency and Fermi velocity", "method": {"name": "r²SCAN", "program": "The DFT code and BoltzTraP2 26.3.1", "known_error": "In our tests on 28 metals, its plasma frequencies missed the measured ones by 13% in the median and were mostly too high, most of all in the magnets Fe and FeSn, at 1.7 and 2.6 times the measured."}, "notes": ["BoltzTraP2 interpolated the bands from 1596 irreducible k-points. The sums over the Fermi surface are at 300 K, without spin–orbit coupling. The plasma frequency is Drude's, unscreened. All electrons are taken to have one mean free path λ, which isn't calculated. Correlations that make electrons heavier are left out."], "structure": {"cell": {"a": 2.817, "c": 20.025}, "sites": [["Nb", "4e", 0, 0, 0.3983], ["Pd", "2a", 0, 0, 0], ["Pd", "4e", 0, 0, 0.1992]], "relaxed_in": "r²SCAN", "starting_structure": "a calculated one from the Alexandria database"}, "values": {"plasma_frequency_eV": 5.51, "rms_fermi_velocity_1e5_m_per_s": 5.67, "resistivity_times_mean_free_path_1e-16_ohm_m2": 9.91, "lowest_plasma_frequency_eV": 4.29, "highest_plasma_frequency_eV": 6.03, "resistivity_times_mean_free_path_along_best_axis_1e-16_ohm_m2": 8.42, "resistivity_times_mean_free_path_along_worst_axis_1e-16_ohm_m2": 15.3}, "ground_state": {"method": "r²SCAN", "program": "dft", "energy_above_hull_meV_per_atom": 76, "magnetic_order": "none"}, "notes_on_the_results": {"notes": ["The plasma frequency is 6.03 eV in the ab plane and 4.29 along c, with a root mean square of 5.51. On their own k-mesh, these sums have 0.57 states per eV and atom at the Fermi level.", "The resistivity times λ is 8.42 × 10⁻¹⁶ Ω m² in the ab plane and 15.3 along c, with a harmonic mean of 9.91."]}, "run_times": {"this_property": ["r²SCAN single point with band energies, 5 runs (5 atoms, 675 k-points): from 12 s (bands at 106 k-points) to 22 s (bands at 320 k-points) on 4 vCPUs (AMD EPYC), summing to 95 s.", "r²SCAN single point with band energies, 2 runs (5 atoms, 675 k-points): 10 s (bands at 572 k-points) and 11 s (bands at 1,596 k-points) on 16 vCPUs (AMD EPYC).", "BoltzTraP2, band interpolation and Boltzmann transport, 4 runs (5 atoms, 7 bands): from 11 s (106 irreducible k-points) to 27 s (1,596 irreducible k-points) on 4 vCPUs, summing to 64 s.", "Together these used 16 vCPU-minutes."]}}